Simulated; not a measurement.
{"formula": "Zr2Cu2Sn", "space_group": "P4/mbm", "property": "orbital make-up of the electronic states", "method": {"name": "r²SCAN, with Löwdin's projections of the states", "program": "our DFT code", "known_error": "In our tests on 61 crystals, our DFT code and VASP agreed within 0.05 eV on a centre and 1 point on a share nine times in ten, but another choice of orbitals often changes a share by 10 to 60% of itself, and typically moves a centre by 0.1 eV, or by 0.3 for an early metal's d and 0.7 for a metal's p."}, "notes": ["Our DFT code projects the states on free atoms' orbitals, made orthogonal by Löwdin's method, and our own script averages over energy, so counts and shares are approximate.", "A shell's centre is the mean energy of the middle 80% of its filled states, over all its element's atoms, and its marks are the means around their 10% and 90% points. Its count includes its share of the bonds, so a formally empty shell has one too.", "Energies are from the Fermi level, and states are counted down to −12 eV, or −17 for Zr 4d, Sn 5s and Sn 5p. A shell may have gaps between its marks, so its centre is a mean and needn't be a level. Weight in a distant band can pull a mark far out, and the centre too.", "Densities of states are of both spins, and are converged to about 5%, except beside narrow peaks and in dips. Those at the Fermi level are averaged over about 0.1 eV, so beside a steep edge they take in its tail.", "The rest of the states lies in shells that aren't named, such as most elements' outer s, or in no orbital, as between the atoms. Most metals' empty p shells aren't projected on, so their neighbours' counts and shares take in part of that weight.", "These states are calculated without spin–orbit coupling, which would split Sn 5p."], "structure": {"cell": {"a": 6.726, "c": 3.992}, "sites": [["Zr", "4g", 0.166, 0.666, 0], ["Cu", "4h", 0.3739, 0.8739, 0.5], ["Sn", "2b", 0, 0, 0.5]], "relaxed_in": "r²SCAN", "starting_structure": "a calculated one from the Alexandria database"}, "values": {"filled_shells": {"Zr 4d": {"electrons_per_atom": 3.1, "centre_eV": -2.09, "lower_mark_eV": -5.1, "upper_mark_eV": -0.4}, "Cu 3d": {"electrons_per_atom": 9.6, "centre_eV": -3.67, "lower_mark_eV": -4.4, "upper_mark_eV": -2.6}, "Sn 5s": {"electrons_per_atom": 1.4, "centre_eV": -8.35, "lower_mark_eV": -9.4, "upper_mark_eV": -3.8}, "Sn 5p": {"electrons_per_atom": 3.3, "centre_eV": -3.26, "lower_mark_eV": -5.7, "upper_mark_eV": -1.0}}, "states_at_the_fermi_level_per_eV_per_atom": 0.41, "mean_states_per_eV_per_atom_in_ranges_from_the_fermi_level": {"−1.5 to 0 eV": 0.69, "−0.3 to 0 eV": 0.37, "0 to 0.3 eV": 0.56, "0 to 1.5 eV": 0.68}, "shares_at_the_fermi_level_percent": {"Zr 4d": 75, "Cu 3d": 11, "Sn 5p": 4, "Sn 5s": 1, "the rest": 10}, "states_at_the_fermi_level_per_eV_per_atom_of_its_element": {"Zr 4d": 0.77, "Cu 3d": 0.12, "Sn 5s": 0.014, "Sn 5p": 0.077}}, "ground_state": {"method": "r²SCAN", "program": "our DFT code", "energy_above_hull_meV_per_atom": 44, "magnetic_order": "none"}, "notes_on_the_results": {"notes": ["Within 1.5 eV of the Fermi level the density of states, per eV and atom and averaged over about 0.1 eV, is highest (1.01) at −0.80 eV. It stays above half of that from −1.93 to −0.33 eV, which reaches beyond those 1.5 eV. Within 1.5 eV of the Fermi level it is lowest (0.35) at −0.10 eV."]}, "run_times": {"this_property": ["Our DFT code, r²SCAN single point with density of states (10 atoms, 324 k-points, 1,700-point k-mesh for the density of states): 21 s on 16 vCPUs (Intel Xeon)."]}}